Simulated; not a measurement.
{"formula": "Ag8SeF6", "space_group": "R-3", "property": "orbital make-up of the electronic states", "method": {"name": "r²SCAN, with Löwdin's projections of the states", "program": "our DFT code", "known_error": "In our tests on 61 crystals, our DFT code and VASP agreed within 0.05 eV on a centre and 1 point on a share nine times in ten, but another choice of orbitals often changes a share by 10 to 60% of itself, and typically moves a centre by 0.1 eV, or by 0.3 for an early metal's d and 0.7 for a metal's p."}, "notes": ["Our DFT code projects the states on free atoms' orbitals, made orthogonal by Löwdin's method, and our own script averages over energy, so counts and shares are approximate.", "A shell's centre is the mean energy of the middle 80% of its filled states, over all its element's atoms, and its marks are the means around their 10% and 90% points. Its count includes its share of the bonds, so a formally empty shell has one too.", "What a shell has below the lowest energy that is counted, as in the 2s bands of N, O and F, is left out, so its count can be short.", "Energies are from the valence-band top, and states are counted down to −12 eV. A shell may have gaps between its marks, so its centre is a mean and needn't be a level. Weight in a distant band can pull a mark far out, and the centre too.", "The shares of the highest filled and the lowest empty state are means over any states that are degenerate with them. Those within 0.3 eV can differ, since a flatter band nearby can outweigh that state.", "These states are calculated without spin–orbit coupling, which would split Se 4p.", "The remaining notes are on the crystal's structure and ground state.", "r²SCAN puts Cu's and Ag's filled d levels too high, so such a compound's gap is typically 1 to 2 eV too narrow, and can close."], "caution": "Some of these results are doubtful; see the notes after them.", "structure": {"cell": {"a": 9.432, "c": 9.549}, "sites": [["Ag", "6c", 0, 0, 0.3421], ["Ag", "18f", 0.0204, 0.2363, 0.1466], ["Se", "3a", 0, 0, 0], ["F", "18f", 0.0307, 0.2533, 0.6189]], "relaxed_in": "r²SCAN", "starting_structure": "a calculated one from the Alexandria database"}, "values": {"filled_shells": {"Ag 4d": {"electrons_per_atom": 9.8, "centre_eV": -2.72, "lower_mark_eV": -4.7, "upper_mark_eV": -1.5}, "Se 4p": {"electrons_per_atom": 4.7, "centre_eV": -3.63, "lower_mark_eV": -5.8, "upper_mark_eV": -0.4}, "F 2p": {"electrons_per_atom": 5.7, "centre_eV": -4.34, "lower_mark_eV": -5.6, "upper_mark_eV": -1.7}}, "shares_within_0.3_eV_of_the_valence_band_top_percent": {"Ag 4d": 51, "Se 4p": 25, "F 2p": 14, "the rest": 9}, "shares_within_0.3_eV_of_the_conduction_band_bottom_percent": {"Ag 4d": 27, "Se 4p": 6, "F 2p": 6, "the rest": 61}, "shares_of_the_highest_filled_state_percent": {"Ag 4d": 52, "Se 4p": 27, "F 2p": 15, "the rest": 7}, "shares_of_the_lowest_empty_state_percent": {"Ag 4d": 28, "F 2p": 5, "the rest": 67}}, "ground_state": {"method": "r²SCAN", "program": "our DFT code", "energy_above_hull_meV_per_atom": 20, "magnetic_order": "none"}, "notes_on_the_results": {"notes": ["The rest of the states lies in shells that aren't named, such as most elements' outer s, or in no orbital, as between the atoms. At the conduction-band bottom it is so large that the named shells are a poor description. Most metals' empty p shells aren't projected on, so their neighbours' counts and shares take in part of that weight."]}, "run_times": {"this_property": ["Our DFT code, r²SCAN single point with density of states (15 atoms, 6×6×6 k-mesh, 9×9×9 k-mesh for the density of states): 20 s on 16 vCPUs (AMD EPYC)."]}}